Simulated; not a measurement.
{"formula": "Sr3ScP3", "space_group": "P2_1/c", "property": "point defect", "of": {"defect": "Mg on Sc's site"}, "method": {"name": "HSE06 supercell at one k-point, with the atoms held where r²SCAN+rVV10 left them after a search in PBEsol, and corrected for its size", "program": "VASP 6.6.1, with our DFT code for the band gap and the permittivities, and pydefect 0.10.1 for the correction", "known_error": "Only two deep acceptors' levels were checked, which were 0.06 and 0.13 eV deeper than measured; it binds localised holes less deeply than our study in r²SCAN, by up to 2 eV in the widest gaps."}, "notes": ["Charges from +3 to −1 were calculated, in a supercell of 56 atoms whose images lie 11.6 Å apart. There, at one mean-value k-point, away from Γ, VASP relaxed 18 defect structures with PBEsol, and then, with r²SCAN+rVV10, the best at each charge that the defect held. A relaxation stops, often at its first step in the second functional, once it is predicted to gain under 4 meV more in the first or 8 meV in the second, and that gain is counted. One that runs out of steps may have up to 50 meV left. The size correction (after Kumagai and Oba) uses a static permittivity of 13.9 to 14.9 by axis.", "VASP then ran HSE06 on six of the defect's structures and on the perfect cell, with the atoms held. Those are the states that were stable in r²SCAN or might become so, and the hybrid hasn't tested any other charge. The valence-band top is the perfect cell's highest level, moved by r²SCAN's step from its k-point to the true top, and the gap of 2.3 eV is HSE06's by our DFT code.", "This Mg has no valence electron left to give once the defect's charge is −1, so at +3 the further holes are on the host's atoms. Only the nearest neighbours are listed, so longer bonds may be left out.", "The remaining notes are on the crystal's structure and ground state.", "The gap in r²SCAN+rVV10 is typically 20 to 30% too narrow, by our tests."], "caution": "The crystal's structure or ground state is in some doubt; see the notes after the results.", "values": {"host_band_gap_eV": 2.35, "stable_charges": [3, -1], "further_charges_may_be_stable": true, "transition_levels": [{"charges": "+3/-1", "above_valence_band_eV": 0.46, "below_conduction_band_eV": 1.89}]}, "structure": {"cell": {"a": 8.717, "b": 7.664, "c": 12.157, "beta": 96.72}, "sites": [["Sr", "4e", 0.0901, 0.1666, 0.1269], ["Sr", "4e", 0.3125, 0.7356, 0.79], ["Sr", "4e", 0.4008, 0.2336, 0.9201], ["Sc", "4e", 0.1716, 0.5882, 0.0486], ["P", "4e", 0.0842, 0.0584, 0.3644], ["P", "4e", 0.2584, 0.6068, 0.5131], ["P", "4e", 0.3805, 0.0766, 0.6636]], "relaxed_in": "r²SCAN+rVV10", "starting_structure": "a calculated one from the Alexandria database"}, "ground_state": {"method": "r²SCAN+rVV10", "program": "our DFT code", "energy_above_hull_meV_per_atom": 33, "magnetic_order": "none"}, "notes_on_the_results": {"notes": ["As the Fermi level rises through the gap, the defect's charge goes from +3 to −1. (+3/−1) lies 0.46 eV above the valence-band top and 1.89 eV below the conduction-band bottom. It takes more than one electron at once (negative U), and there the charge +2 lies 0.47 eV higher, +1 lies 0.07 eV higher and 0 lies 0.05 eV higher.", "Counting from the valence-band top, the study from r²SCAN+rVV10's energies, in the same gap, has (+3/0) at 0.30 eV; (0/−1) at 0.58 eV. That study's energy at a charge of 0 isn't plain r²SCAN's, whose self-interaction tends to spread a carrier. The trapped hole's energy is taken from its orbital, as calculated in the same structure without that carrier.", "At a charge of −1, it has 4 P at 2.54 to 2.64 Å, where Sc had 4 P at 2.50 to 2.59 Å. At a charge of +3, it has 4 P at 2.46 to 2.63 Å, where Sc had 4 P at 2.50 to 2.59 Å, and lies 0.4 Å off the site, and one P atom has moved 2.3 Å off its site, and two P have formed a bond of 2.26 Å.", "With self-interaction taken out, the study in r²SCAN traps a hole 0.58 eV from the valence-band top, at a charge of 0. Methods can differ by half an eV or more on such a carrier, even on one structure.", "The remaining notes are on the crystal's structure and ground state.", "The crystal lies 33 meV per atom above another structure of this formula, one built by analogy with a form of Sr₃InP₃, in space group Pnma."]}, "run_times": {"this_property": ["Our DFT code, r²SCAN single point (28 atoms, 18 k-points): 25 s on 4 vCPUs (Intel Xeon).", "Our DFT code, r²SCAN single point (28 atoms, 48 k-points): 15 s on 16 vCPUs (AMD EPYC).", "Our DFT code, r²SCAN single point with band energies, 4 runs (28 atoms): from 14 s (18 k-points, bands at 24 k-points) to 28 s (18 k-points, bands at 58 k-points) on 16 vCPUs, summing to 77 s.", "Our DFT code, HSE06 single point with band energies (28 atoms, 12 k-points, bands at 3 k-points): 4.4 min on 32 vCPUs (Intel Xeon).", "Our DFT code, r²SCAN DFPT Γ-point phonons, permittivity and Born charges with their ground state (28 atoms, 18 k-points, further k-points of its own for the field's response): 5.0 min on 16 vCPUs (Intel Xeon).", "pydefect, finite-size charge corrections, 29 runs: 1 to 5 s each on 4 vCPUs, summing to 72 s.", "Its runs, timed or not, include those on the perfect crystal, and the semilocal search for the defect's structures."]}}